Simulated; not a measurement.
{"material": "GaN with B on 16.7% of the cation sites, as a (0001) film at -2% biaxial strain", "wanted": "its permittivity, stiffness and piezoelectric constants", "series": ["GaN with 8 X on cation sites, in a cell of 48 formula units, as a film at -2% strain: the element X changes", "Wurtzites with 8 B on cation sites, in a cell of 48 formula units, as a film at -2% strain: the host changes", "GaN with n B on cation sites, in a cell of 48 formula units, as a film at -2% strain: the number n changes", "GaN with 8 B on cation sites, in a cell of 48 formula units, as a film: the strain changes"], "method": "Plane-wave PAW DFT in our DFT code, at 0 K, in a neutral periodic cell of 48 formula units, Ga40B8N48, with a smooth cutoff centred at 570 eV (510 in HSE06). Structures were searched with the learned potential PET-MAD, and relaxed on the forces of r²SCAN+rVV10. The cations are in one fixed quasi-random arrangement. The film is a bulk cell with no surfaces, whose plane is held at this strain from the same composition's stress-free wurtzite phase (positive is tensile). Its height is free. Values in r²SCAN, PBEsol and LDA are each relaxed again in that functional, on its own lattice. Gaps are between the last filled and the first empty level on four k-points that include Γ, after a search for lower electronic states, and HSE06's are on the r²SCAN+rVV10 structures. Optical permittivities and Born charges are by perturbation theory, on k-points that our DFT code refines. The ions' harmonic response, the stiffness and the Berry phases are by finite differences on a shifted 2×2×2 k-mesh.", "definitions": "Permittivities are relative and at fixed strain, stiffnesses are at fixed field, and piezoelectric constants are the proper ones. All are those of one domain, with no part from moving walls, hopping defects or a change of phase. Axis 3 is c, from a cation to the anion that it bonds along c, and the tensors are averaged about it. d33f = e33/C33 and e31f = e31 − e33·C13/C33 are a clamped film's, kt² = e33²/(e33² + ε₀·ε33·C33), and the sound speed is the longitudinal one at open circuit. Stiffnesses are the slopes of the stress in the strained state, and C13 is that of σ3. The effective polar frequency is that at which one vibration with all the Born charges' strength would give the ions' part of the permittivity. The shifts are means along axis 3, for a field or a strain along it, and linearity is tested only there. Coordinations are Hoppe's effective ones.", "known_errors": ["Mean errors of r²SCAN+rVV10 against measurements at room temperature, with marks that were set beforehand: undoped wurtzites' stiffness, 5% on 15 values (mark 10%); undoped wurtzites' piezoelectric constants, 17% on 6 values (mark 20%); undoped wurtzites' static permittivity, 8% on 5 values (mark 15%); d33 in wurtzite alloys other than AlScN, 57% on 4 values (mark 30%), which misses; their gain in d33, 37% on 6 changes with doping (mark 50%); wurtzites' optical permittivity, 12% on 11 values (mark 10%) and 37% on 5 changes with doping (mark 50%), which misses.", "For GaN alone, the sizes were off by these amounts: static permittivity +0 to +1% (2 values); stiffness −2 to +5% (5 values); optical permittivity +1% (1 value).", "Most alloys' measured values are films' or resonators', and laboratories differ by up to about half, so that error may not all be the method's. Strained films, GaN's piezoelectric constants and hosts other than AlN, GaN and ZnO weren't checked against measurements.", "Against denser k-meshes, in three alloys, the semilocal permittivities, stiffnesses and e33 moved by 0.2% at most, and the shears' e by under 2%.", "In 8 polar cells VASP, along our DFT code's patterns of shifts, differed on average by 12.6% in the ions' part of ε33, 1.2% in e33 and 0.3% in C33.", "In 12 nitride alloys, the standard deviation between two or three quasi-random arrangements was 0 to 8% in e33, 1 to 12% in d33f and 0 to 5% in ε33."], "phases": {"wurtzite": {"static_permittivity_33": {"r²SCAN+rVV10": 11.41, "r²SCAN": 11.47, "PBEsol": 12.0, "LDA": 11.68}, "static_permittivity_11": {"r²SCAN+rVV10": 9.27, "r²SCAN": 9.32, "PBEsol": 9.7, "LDA": 9.36}, "optical_permittivity_33": {"r²SCAN+rVV10": 5.65, "r²SCAN": 5.64, "PBEsol": 6.12, "LDA": 5.94}, "optical_permittivity_11": {"r²SCAN+rVV10": 5.22, "r²SCAN": 5.21, "PBEsol": 5.63, "LDA": 5.47}, "e33_C_per_m2": {"r²SCAN+rVV10": -0.13, "r²SCAN": -0.17, "PBEsol": -0.16, "LDA": -0.21}, "e31_C_per_m2": {"r²SCAN+rVV10": -0.6, "r²SCAN": -0.57, "PBEsol": -0.63, "LDA": -0.66}, "e15_C_per_m2": {"r²SCAN+rVV10": -0.37, "r²SCAN": -0.34, "PBEsol": -0.37, "LDA": -0.39}, "d33f_pm_per_V": {"r²SCAN+rVV10": -0.29, "r²SCAN": -0.38, "PBEsol": -0.38, "LDA": -0.48}, "e31f_C_per_m2": {"r²SCAN+rVV10": -0.57, "r²SCAN": -0.53, "PBEsol": -0.59, "LDA": -0.61}, "thickness_coupling_kt2_percent": {"r²SCAN+rVV10": 0.0, "r²SCAN": 0.1, "PBEsol": 0.1, "LDA": 0.1}, "C33_GPa": {"r²SCAN+rVV10": 445, "r²SCAN": 441, "PBEsol": 420, "LDA": 439}, "C11_GPa": {"r²SCAN+rVV10": 450, "r²SCAN": 447, "PBEsol": 428, "LDA": 452}, "C12_GPa": {"r²SCAN+rVV10": 177, "r²SCAN": 173, "PBEsol": 169, "LDA": 180}, "C13_GPa": {"r²SCAN+rVV10": 111, "r²SCAN": 108, "PBEsol": 106, "LDA": 113}, "C44_GPa": {"r²SCAN+rVV10": 106, "r²SCAN": 107, "PBEsol": 101, "LDA": 106}, "sound_speed_along_c_km_per_s": {"r²SCAN+rVV10": 8.51, "r²SCAN": 8.49, "PBEsol": 8.29, "LDA": 8.36}, "gap_eV": {"r²SCAN+rVV10": 2.84, "r²SCAN": 2.79, "PBEsol": 2.36, "LDA": 2.59, "HSE06": 3.73}, "lattice_constants_A": {"r²SCAN+rVV10": [3.009, 5.091], "r²SCAN": [3.015, 5.101], "PBEsol": [3.012, 5.097], "LDA": [2.988, 5.051]}, "what_explains_them_in_r²SCAN+rVV10": {"c_over_a": 1.692, "mean_u": 0.3742, "least_and_most_buckling_of_a_column_A": [0.27, 0.87], "volume_per_cation_site_A3": 19.96, "density_g_per_cm3": 6.149, "by_element": {"Ga": {"coordination": 4.0, "bond_A": 1.915, "bader_charge_e": 1.66, "born_charge_11_33_e": [2.59, 2.75], "shift_against_N_pm_per_MV_per_cm": 0.23, "shift_against_N_pm_per_percent_of_strain": 0.62}, "B": {"coordination": 3.8, "bond_A": 1.605, "bader_charge_e": 2.24, "born_charge_11_33_e": [2.37, 2.47], "shift_against_N_pm_per_MV_per_cm": 0.25, "shift_against_N_pm_per_percent_of_strain": -0.9}, "N": {"coordination": 3.3, "bond_A": 1.808, "bader_charge_e": -1.76, "born_charge_11_33_e": [-2.55, -2.7]}}, "mean_stress_in_the_plane_GPa": -10.8, "effective_polar_frequency_11_33_per_cm": [622, 552], "ions'_part_of_the_permittivity_33": {"linear": 5.76, "between fields of ±1 MV/cm": 5.76}, "with_the_ions_clamped": {"e33_C_per_m2": -0.97, "C33_GPa": 536}, "ions'_part_of_e33_C_per_m2": {"linear": 0.84, "between strains of ±0.5%": 0.84}}}}, "changes": {"from": "GaN with B on 16.7% of the cation sites, as a (0001) film at 0% biaxial strain", "the wurtzite phase's static permittivity along c": {"r²SCAN+rVV10": -0.43, "r²SCAN": -0.3, "PBEsol": -0.88, "LDA": -1.77, "methods_agree_on_the_sign": "yes"}, "the wurtzite phase's e33, in C/m²": {"r²SCAN+rVV10": -0.11, "r²SCAN": -0.2, "PBEsol": 0.18, "LDA": 0.96, "methods_agree_on_the_sign": "no"}, "the wurtzite phase's d33 with its plane clamped, in pm/V": {"r²SCAN+rVV10": -0.23, "r²SCAN": -0.45, "PBEsol": 0.57, "LDA": 3.35, "methods_agree_on_the_sign": "no"}, "the wurtzite phase's thickness coupling kt², in %": {"r²SCAN+rVV10": 0.0, "r²SCAN": 0.1, "PBEsol": -0.2, "LDA": -3.5, "methods_agree_on_the_sign": "too close to tell"}, "the wurtzite phase's C33, in GPa": {"r²SCAN+rVV10": 49, "r²SCAN": 42, "PBEsol": 66, "LDA": 134, "methods_agree_on_the_sign": "yes"}}, "r²SCAN+rVV10_structure_of_the_wurtzite_phase": {"cell_A": [[9.027, 0.0, 0.0], [0.0, 10.423, 0.0], [0.0, 0.0, 10.182]], "fractional_positions": {"Ga": "0.9978 0.9974 0.0028; 0.1688 0.2521 0.0014; 0.9957 0.1724 0.2517; 0.1681 0.4242 0.2470; 0.0065 0.9989 0.5033; 0.1745 0.2509 0.5016; 0.0003 0.1663 0.7525; 0.1802 0.4274 0.7480; 0.9938 0.4990 0.0077; 0.1780 0.7458 0.0011; 0.9970 0.6650 0.2524; 0.1750 0.9097 0.2603; 0.0030 0.5017 0.4957; 0.1838 0.7414 0.5031; 0.0051 0.6665 0.7534; 0.1784 0.9075 0.7448; 0.3403 0.9995 0.0013; 0.5003 0.2501 0.9945; 0.3362 0.1624 0.2582; 0.5026 0.4286 0.2479; 0.4902 0.2559 0.5081; 0.3347 0.1692 0.7443; 0.3416 0.5069 0.9873; 0.5022 0.7504 0.0068; 0.5017 0.9068 0.2516; 0.4901 0.7423 0.4944; 0.4958 0.9115 0.7511; 0.8287 0.2480 0.0085; 0.6630 0.1721 0.2452; 0.6550 0.0035 0.5020; 0.8303 0.2542 0.4958; 0.6591 0.1717 0.7577; 0.8261 0.4162 0.7498; 0.6667 0.4991 0.0082; 0.8239 0.7539 0.0093; 0.8231 0.9155 0.2484; 0.6568 0.5012 0.4948; 0.8279 0.7517 0.4982; 0.6561 0.6597 0.7517; 0.8257 0.9178 0.7588", "B": "0.3353 0.9970 0.5002; 0.4969 0.4280 0.7450; 0.3408 0.6574 0.2449; 0.3337 0.5010 0.4536; 0.3453 0.6582 0.7470; 0.6647 0.0005 0.9992; 0.8315 0.4245 0.2539; 0.6678 0.6590 0.2550", "N": "0.0017 0.9949 0.1920; 0.1703 0.2521 0.1901; 0.0026 0.1698 0.4377; 0.1919 0.4276 0.4398; 0.0019 0.9926 0.6913; 0.1654 0.2562 0.6867; 0.9986 0.1671 0.9407; 0.1658 0.4220 0.9394; 0.9771 0.4904 0.1991; 0.1940 0.7347 0.1951; 0.0042 0.6745 0.4386; 0.1924 0.9210 0.4508; 0.9976 0.4987 0.6829; 0.1961 0.7283 0.6929; 0.9972 0.6714 0.9446; 0.1697 0.9150 0.9343; 0.3363 0.9962 0.1861; 0.4938 0.2598 0.1832; 0.3352 0.1421 0.4479; 0.4721 0.4261 0.4365; 0.3370 0.0020 0.6624; 0.4962 0.2800 0.6964; 0.3323 0.1647 0.9308; 0.5067 0.4162 0.9154; 0.3353 0.5224 0.1820; 0.5015 0.7240 0.2022; 0.3344 0.6409 0.4110; 0.4765 0.9210 0.4437; 0.3595 0.5130 0.7066; 0.4795 0.7381 0.6878; 0.3422 0.6731 0.9105; 0.5230 0.9250 0.9450; 0.6622 0.0028 0.1641; 0.8286 0.2784 0.1975; 0.6574 0.1725 0.4335; 0.8314 0.4217 0.4143; 0.6601 0.0032 0.6872; 0.8300 0.2475 0.6838; 0.6662 0.1442 0.9481; 0.8301 0.4135 0.9357; 0.6864 0.5107 0.2043; 0.8060 0.7383 0.1990; 0.6635 0.6678 0.4140; 0.8288 0.9228 0.4358; 0.6450 0.4894 0.6863; 0.8281 0.7477 0.6875; 0.6660 0.6642 0.9370; 0.8095 0.9277 0.9498"}}, "run_times": ["one phase's search with PET-MAD, and its r²SCAN+rVV10 relaxations in our DFT code (96 atoms): 242 s on 4 vCPUs (AMD EPYC).", "one phase's search with PET-MAD, and its r²SCAN+rVV10 relaxations in our DFT code (96 atoms): 132 s on 8 vCPUs (AMD EPYC).", "one phase's r²SCAN+rVV10 relaxations in our DFT code as a clamped film, with starts and steps from PET-MAD (96 atoms): 129 s on 8 vCPUs (AMD EPYC).", "r²SCAN+rVV10 relaxations and responses to fields and strains, for 1 phase, in our DFT code (96 atoms): 99 s on one H200.", "the phases relaxed again in r²SCAN, in our DFT code, with steps from PET-MAD (96 atoms): 75 s on 8 vCPUs (AMD EPYC).", "r²SCAN relaxations and responses to fields and strains, for 1 phase, in our DFT code (96 atoms): 63 s on one H200.", "the phases relaxed again in PBEsol, in our DFT code, with steps from PET-MAD (96 atoms): 68 s on 8 vCPUs (AMD EPYC).", "PBEsol relaxations and responses to fields and strains, for 1 phase, in our DFT code (96 atoms): 60 s on one H200.", "the phases relaxed again in LDA, in our DFT code, with steps from PET-MAD (96 atoms): 100 s on 8 vCPUs (AMD EPYC).", "LDA relaxations and responses to fields and strains, for 1 phase, in our DFT code (96 atoms): 50 s on one H200.", "HSE06 single points in our DFT code, with a search for lower electronic states (96 atoms): 16 s on one H200."]}